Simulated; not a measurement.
{"formula": "YScNiRu", "space_group": "F-43m", "property": "plasma frequency and Fermi velocity", "method": {"name": "r²SCAN", "program": "The DFT code and BoltzTraP2 26.3.1", "known_error": "In our tests on 28 metals, its plasma frequencies missed the measured ones by 13% in the median and were mostly too high, most of all in the magnets Fe and FeSn, at 1.7 and 2.6 times the measured."}, "notes": ["BoltzTraP2 interpolated the bands from 104 irreducible k-points. The sums over the Fermi surface are at 300 K, without spin–orbit coupling. The plasma frequency is Drude's, unscreened. All electrons are taken to have one mean free path λ, which isn't calculated. Correlations that make electrons heavier are left out.", "These are the figures of the magnetic order that is given, and can change much with that order."], "caution": "The crystal's structure or ground state is in some doubt; see the notes after the results.", "values": {"plasma_frequency_eV": 3.93, "rms_fermi_velocity_1e5_m_per_s": 5.52, "resistivity_times_mean_free_path_1e-16_ohm_m2": 19.4, "spin_polarisation_of_current_percent": -1}, "structure": {"cell": {"a": 6.566}, "sites": [["Y", "4a", 0, 0, 0], ["Sc", "4b", 0.5, 0.5, 0.5], ["Ni", "4c", 0.25, 0.25, 0.25], ["Ru", "4d", 0.75, 0.75, 0.75]], "relaxed_in": "r²SCAN", "starting_structure": "a calculated one from the Alexandria database"}, "ground_state": {"method": "r²SCAN", "program": "dft", "energy_above_hull_meV_per_atom": 54, "magnetic_order": "ferromagnetic"}, "notes_on_the_results": {"notes": ["The mean plasma frequency is 2.76 eV for the majority spin and 2.79 eV for the minority spin, which add in squares. In these sums the two spins have 0.17 and 0.18 states per eV and atom, with root-mean-square velocities of 5.56 and 5.47 × 10⁵ m/s. With one relaxation time, the current's spin polarisation is 1%, in favour of the minority spin.", "The remaining notes are on the crystal's structure and ground state.", "DFT often gives a metal weak moments that the real one lacks, so this one's may not be real."]}, "run_times": {"this_property": ["r²SCAN single point with band energies, 2 runs (4 atoms, 14×14×14 k-mesh, spin-polarised): 24 s (bands at 45 k-points) and 29 s (bands at 104 k-points) on 4 vCPUs (Intel Xeon).", "r²SCAN single point with band energies (4 atoms, 14×14×14 k-mesh, bands at 320 k-points, spin-polarised): 22 s on 16 vCPUs (Intel Xeon).", "BoltzTraP2, band interpolation and Boltzmann transport, 2 runs (4 atoms, 7 bands): 17 s (45 irreducible k-points) and 17 s (104 irreducible k-points) on 4 vCPUs (Intel Xeon).", "Together these used 12 vCPU-minutes."]}}